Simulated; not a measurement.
{"formula": "BaMnO3", "space_group": "R-3m", "property": "relaxed structure and formation energy", "method": {"name": "r²SCAN+U (U = 1.7 eV on Mn)", "program": "dft", "known_error": "On oxides and halides with a U in our tests, it missed measured formation enthalpies by 0.03 eV per atom and volumes by 1% on average. Its competing phases and elements may have used any of our builds. Put on one zero, their energies agreed within 0.13 meV per atom in nine of ten, but about one magnetic run in fifty ended in another state."}, "notes": ["A learned potential took the relaxation's first steps, and DFT finished it. No distortion of lower symmetry was looked for, except any that an order of spins or orbitals brings, so the crystal may be unstable against one.", "The hull is built from a list of measured and predicted phases of these elements, in the same method. Most of those were relaxed by a learned potential and then loosely by DFT, which in a few left the potential's cell as it was.", "The energies of the metals with a U, and of O₂, F₂ and Cl₂, each have a shift that is fitted to measured formation enthalpies.", "A label such as Ba1 counts that element's sites, in the structure's order.", "The formation energy is relative to bcc Ba, Mn's fitted energy and O₂'s fitted energy.", "The relaxed crystal is itself among the listed phases, one from the Materials Project.", "Its gap is called direct or indirect in the zone of the magnetic cell, which is twice as large as the crystal's primitive cell and folds its bands.", "In our tests on oxides, the gap in r²SCAN with a U missed measured ones by 0.5 eV on average, and was about as often too wide as too narrow.", "r²SCAN+U can choose the wrong magnetic order, or give one to a crystal that really has none."], "values": {"formation_energy_eV_per_atom": -2.54, "energy_above_hull_meV_per_atom": 0, "band_gap_eV": 2.37, "gap_is_direct": false, "least_direct_gap_eV": 2.4, "density_g_per_cm3": 6.15, "volume_Å3_per_atom": 12.98, "magnetic_order": "antiferromagnetic", "kind_of_order_is_decided_in_this_method": true, "net_moment_μB_per_formula_unit": 0.0, "dimensions_of_bonding": 3, "is_polar": false, "nearest_neighbours_Å": {"Mn–O": 1.89, "Ba–O": 2.84}, "neighbours": {"Ba1": "12 O (6 at 2.84 and 6 at 2.91 Å) [BaO₁₂ cuboctahedron]", "Ba2": "12 O (6 at 2.85, 3 at 2.90 and 3 at 2.96 Å) [BaO₁₂ anticuboctahedron]", "Mn1": "6 O at 1.89 Å [MnO₆ octahedron, angles 83 to 97°]", "Mn2": "6 O at 1.92 Å [MnO₆ octahedron, angles 81 to 95°]", "O1": "2 Mn at 1.92 Å (180° apart) and 4 Ba (2 at 2.84 and 2 at 2.90 Å)", "O2": "2 Mn at 1.89 and 1.92 Å (82° apart) and 4 Ba (2 at 2.85, 1 at 2.91 and 1 at 2.96 Å)"}, "shortest_distances_of_other_pairs_Å": {"Mn–Mn": 2.49, "Ba–Mn": 3.4, "Ba–Ba": 3.95}, "lowest_mixture_of_other_formulas": [{"formula": "Ba6Mn5O16", "space_group": "Cmce", "share_of_atoms": 0.879, "formation_energy_eV_per_atom": -2.586, "structure_is_from": "the Materials Project"}, {"formula": "BaMn8O16", "space_group": "P-1", "share_of_atoms": 0.116, "formation_energy_eV_per_atom": -2.064, "structure_is_by_analogy": true}, {"formula": "O2", "share_of_atoms": 0.005}], "energy_above_that_mixture_meV_per_atom": -27}, "measured": ["Measured on BaMnO3 (β, hexagonal, P63/mmc): density 6.07 g/cm³ (pycnometry).", "Measured on BaMnO3 (β, hexagonal, P63/mmc): density 6.11 g/cm³ (X-ray density).", "Measured: volume 12.93 Å³/atom (diffraction)."], "structure": {"cell": {"a": 5.673, "c": 20.963}, "sites": [["Ba", "3a", 0, 0, 0], ["Ba", "6c", 0, 0, 0.2193], ["Mn", "3b", 0, 0, 0.5], ["Mn", "6c", 0, 0, 0.3813], ["O", "9e", 0.5, 0, 0], ["O", "18h", 0.1469, 0.8531, 0.5585]], "relaxed_in": "r²SCAN+U (U = 1.7 eV on Mn)", "before_relaxation": {"source": "a calculated one from the Materials Project", "space_group": "R-3m", "cell": {"a": 5.693, "c": 21.015}, "sites": [["Ba", "3a", 0, 0, 0], ["Ba", "6c", 0, 0, 0.2185], ["Mn", "3b", 0, 0, 0.5], ["Mn", "6c", 0, 0, 0.381], ["O", "9e", 0.5, 0, 0], ["O", "18h", 0.1464, 0.8536, 0.5585]]}}, "notes_on_the_results": {"notes": ["Through its 12 O, Ba1 shares faces with 8 Ba and 6 Mn, and corners with 6 Ba and 6 Mn. Through its 12 O, Ba2 shares faces with 7 Ba and 7 Mn, and corners with 9 Ba and 3 Mn. Through its 6 O, Mn1 shares faces with 6 Ba and 2 Mn, and corners with 6 Ba. Through its 6 O, Mn2 shares faces with 7 Ba and 1 Mn, and corners with 3 Ba and 3 Mn (Mn–O–Mn 180°).", "Another structure of this formula, a measured one (COD 4002228) in space group P6_3/mmc, lies 2 meV per atom above the crystal, which counts as a tie, and its volume is about 6% larger.", "Occupations of the d shells' natural orbitals, out of 1 for each spin, with U = 1.7 eV on Mn: Mn1, majority 0.99 × 2, 0.98, 0.49 × 2 and minority 0.34 × 2, 0.14 × 3; Mn2, majority 0.99 × 3, 0.48 × 2 and minority 0.32 × 2, 0.15 × 3."]}, "run_times": {"relaxation_and_ground_state": ["r²SCAN+U single point, 10 runs: from 8 s (15 atoms, 4×4×4 k-mesh, spin-polarised) to 36 s (30 atoms, 98 k-points, spin-polarised) on 4 vCPUs, summing to 3.2 min.", "r²SCAN+U single point, 4 runs (30 atoms, 32 k-points, spin-polarised, light settings): 8 to 13 s each on 16 vCPUs (AMD EPYC), summing to 42 s.", "r²SCAN+U relaxation, 2 runs (spin-polarised, 6 steps): 27 s (15 atoms, 4×4×4 k-mesh) and 30 s (30 atoms, 32 k-points) on 4 vCPUs.", "r²SCAN+U single point with band energies, 2 runs (30 atoms, 98 k-points, spin-polarised): 46 s (bands at 40 k-points) and 60 s (bands at 14 k-points) on 4 vCPUs.", "Together these used 35 vCPU-minutes."]}}